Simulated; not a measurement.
{"formula": "NaNO2", "space_group": "Imm2", "property": "the electronic and static permittivities, Born charges and optical vibrations at Γ", "method": {"name": "the dielectric response, starting from the crystal as relaxed in r²SCAN+D3", "program": "our DFT code", "run_in": "r²SCAN+D3", "as_run": ["Our DFT code calculated the response to a field and the vibrations at Γ by perturbation theory in r²SCAN+D3, for the relaxed crystal."], "by_quantity": ["birefringence: r²SCAN+D3, of the electrons alone, at long wavelengths; in size", "refractive index: r²SCAN+D3, of the electrons alone, at long wavelengths"], "in_general": "Perturbation theory gives the electronic permittivity and, except in most magnets, the Born charges. Where it can't take the ground state's functional, another stands in. Harmonic vibrations give the ions' part. Against measurements, r²SCAN's electronic permittivity was typically 5% off (HSE06's 2%), at worst 31% high or 66% low, and the top frequency 3%. Across 120 crystals, r²SCAN's static permittivity was typically 4% off below 20, and 21% above. Our DFT code gives the electrons' response and force constants. A repeat uses VASP. Our own scripts take slopes where runs give only forces or Berry phases, impose symmetry and sum rules, find the modes, and apply Gonze and Lee's formulas."}, "notes": ["Our DFT code calculated the response to a field and the vibrations at Γ by perturbation theory in r²SCAN+D3, for the relaxed crystal."], "structure": {"cell": {"a": 3.439, "b": 5.375, "c": 5.479}, "sites": [["Na", "2a", 0, 0, 0], ["N", "2a", 0, 0, 0.464], ["O", "4d", 0, 0.1963, 0.5885]], "relaxed_in": "r²SCAN+D3", "starting_structure": "a measured one from the Crystallography Open Database"}, "values": {"electronic_permittivity": 2.21, "static_permittivity": 4.4, "refractive_index": 1.487, "birefringence": 0.293, "lowest_optical_vibration_at_Γ_in_cm⁻¹": 146, "highest_vibration_at_Γ_without_the_longitudinal_shift_in_cm⁻¹": 1370, "highest_vibration_at_Γ_with_the_longitudinal_shift_in_cm⁻¹": 1389}, "notes_on_the_results": {"notes": ["Electronic permittivity ε∞, with the ions held: 1.83 along a, 2.71 along b and 2.09 along c, with a mean of 2.21. Well below the gap and above the vibrations, the mean gives a refractive index of 1.487, and the birefringence is 0.293.", "Born charges in e, as means over directions: Na +1.10, N +0.91 (principal values −0.10, +0.21 and +2.61), O −1.00 (principal values −2.05, −0.50 and −0.46). For a shift and a field along c they are +1.06, +0.21 and −0.63.", "Static permittivity, with the ions free and the cell held: 3.75 along a, 5.86 along b and 3.55 along c, with a mean of 4.39. Of the 2.17 that the ions add to the mean, 0.54 comes from the vibration at 225 cm⁻¹ (kinetic energy 51% O and 48% Na), 0.52 from that at 175 cm⁻¹ (59% Na and 34% N) and 0.48 from that at 224 cm⁻¹ (67% Na and 24% O). The lowest vibration that adds 0.1 or more is at 172 cm⁻¹ (66% O, 19% Na and 15% N), and adds 0.31. The polar vibrations' mean frequency, weighted by what each adds and taken over inverse squares, is 210 cm⁻¹.", "Optical vibrations at Γ, without the longitudinal shift, in cm⁻¹: 146, 172*, 175*, 224*, 225*, 252*, 845*, 1252*, 1370*. Those marked * are infrared-active. The lowest one's kinetic energy is 100% O, and the highest one's 53% N and 47% O. With the field that a long polar wave brings, the highest frequency in any direction is 1389 cm⁻¹, and that vibration's kinetic energy is 60% N and 40% O."]}, "run_times": {"this_calculation": ["Our DFT code, r²SCAN+D3 DFPT Γ-point phonons, permittivity and Born charges with their ground state (4 atoms, 180 k-points): 74 s on 4 vCPUs (Intel Xeon)."]}}